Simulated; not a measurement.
{"formula": "MgPt2", "space_group": "I4_1/amd", "property": "plasma frequency and Fermi velocity", "method": {"name": "r²SCAN", "program": "The DFT code and BoltzTraP2 26.3.1", "known_error": "In our tests on 28 metals, its plasma frequencies missed the measured ones by 13% in the median and were mostly too high, most of all in the magnets Fe and FeSn, at 1.7 and 2.6 times the measured."}, "notes": ["BoltzTraP2 interpolated the bands from 273 irreducible k-points. The sums over the Fermi surface are at 300 K, without spin–orbit coupling. The plasma frequency is Drude's, unscreened. All electrons are taken to have one mean free path λ, which isn't calculated. Correlations that make electrons heavier are left out."], "structure": {"origin_choice": 2, "cell": {"a": 3.914, "c": 24.065}, "sites": [["Mg", "8e", 0, 0.25, 0.2959], ["Pt", "8e", 0, 0.25, 0.1234], ["Pt", "8e", 0, 0.25, 0.7907]], "relaxed_in": "r²SCAN", "starting_structure": "a calculated one from the Alexandria database"}, "values": {"plasma_frequency_eV": 4.41, "rms_fermi_velocity_1e5_m_per_s": 5.62, "resistivity_times_mean_free_path_1e-16_ohm_m2": 15.4, "lowest_plasma_frequency_eV": 3.62, "highest_plasma_frequency_eV": 4.75, "resistivity_times_mean_free_path_along_best_axis_1e-16_ohm_m2": 13.3, "resistivity_times_mean_free_path_along_worst_axis_1e-16_ohm_m2": 22.1}, "ground_state": {"method": "r²SCAN", "program": "dft", "energy_above_hull_meV_per_atom": 0, "magnetic_order": "none"}, "notes_on_the_results": {"notes": ["The plasma frequency is 4.75 eV in the ab plane and 3.62 along c, with a root mean square of 4.41. On their own k-mesh, these sums have 0.36 states per eV and atom at the Fermi level.", "The resistivity times λ is 13.3 × 10⁻¹⁶ Ω m² in the ab plane and 22.1 along c, with a harmonic mean of 15.4."]}, "run_times": {"this_property": ["r²SCAN single point with band energies (12 atoms, 256 k-points, bands at 51 k-points): 21 s on 4 vCPUs (AMD EPYC).", "r²SCAN single point with band energies, 4 runs (12 atoms, 256 k-points): from 11 s (bands at 119 k-points) to 20 s (bands at 320 k-points) on 16 vCPUs (AMD EPYC), summing to 67 s.", "BoltzTraP2, band interpolation and Boltzmann transport, 3 runs (12 atoms, 10 bands): from 5 s (51 irreducible k-points) to 7 s (119 irreducible k-points) on 4 vCPUs (AMD EPYC), summing to 18 s.", "Together these used 20 vCPU-minutes."]}}